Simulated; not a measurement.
{"formula": "AgPtSbO6", "space_group": "P-31c", "property": "Bader charges", "method": {"name": "r²SCAN, with Bader's analysis of the density", "program": "our DFT code", "known_error": "In our tests on over 100 crystals, our DFT code's and VASP's mean charges of an element differed by 0.01 e in the median, and by about 0.3 e at most, in perchlorates, where our DFT code's match a calculation with all the electrons."}, "notes": ["A Bader charge is not an oxidation state: in a salt it's usually smaller, and in an alloy it also counts how the atoms share the space.", "Our own script averages the atoms' charges, and gives any maximum of the density on a bond between two like atoms of a non-metal or metalloid to those atoms.", "Electrons between the atoms, as in an electride, count as an atom's unless the density has a maximum there.", "The values leave out spin–orbit coupling.", "The remaining notes are on the crystal's structure and ground state.", "Without a U, r²SCAN can turn an insulating oxide or halide with moments into a metal.", "r²SCAN can give a metal moments that are too large, or that the real one lacks, and can choose the wrong order."], "structure": {"cell": {"a": 5.234, "c": 9.184}, "sites": [["Ag", "2b", 0, 0, 0], ["Pt", "2c", "1/3", "2/3", 0.25], ["Sb", "2d", "2/3", "1/3", 0.25], ["O", "12i", 0.003, 0.365, 0.1325]], "relaxed_in": "r²SCAN", "starting_structure": "a calculated one from the Alexandria database"}, "values": {"mean_charges_e": {"Ag": 1.2, "Pt": 1.78, "Sb": 2.99, "O": -1.0}, "mean_basin_volumes_Å3": {"Ag": 14.6, "Pt": 11.9, "Sb": 9.3, "O": 12.2}}, "ground_state": {"method": "r²SCAN", "program": "our DFT code", "energy_above_hull_meV_per_atom": 93, "magnetic_order": "antiferromagnetic"}, "run_times": {"this_property": ["Our DFT code, r²SCAN single point with Bader charges (18 atoms, 600 k-points, spin-polarised): 51 s on 16 vCPUs (AMD EPYC)."]}}